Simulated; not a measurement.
{"formula": "KNa2In3I6", "space_group": "C2/m", "property": "Bader charges", "method": {"name": "r²SCAN+rVV10, with Bader's analysis of the density", "program": "our DFT code", "known_error": "In our tests on over 100 crystals, our DFT code's and VASP's mean charges of an element differed by 0.01 e in the median, and by about 0.3 e at most, in perchlorates, where our DFT code's match a calculation with all the electrons."}, "notes": ["A Bader charge is not an oxidation state: in a salt it's usually smaller, and in an alloy it also counts how the atoms share the space.", "Our own script averages the atoms' charges, and gives any maximum of the density on a bond between two like atoms of a non-metal or metalloid to those atoms.", "The values leave out spin–orbit coupling.", "The remaining notes are on the crystal's structure and ground state.", "The gap of a halide in r²SCAN+rVV10 is typically 25 to 35% too narrow, by our tests."], "structure": {"cell": {"a": 20.952, "b": 4.742, "c": 9.688, "beta": 104.34}, "sites": [["K", "2a", 0, 0, 0], ["Na", "4i", 0.3291, 0, 0.6636], ["In", "2c", 0, 0, 0.5], ["In", "4i", 0.3359, 0, 0.1733], ["I", "4i", 0.1726, 0, 0.1025], ["I", "4i", 0.1724, 0, 0.5711], ["I", "4i", 0.4855, 0, 0.7424]], "relaxed_in": "r²SCAN+rVV10", "starting_structure": "a calculated one from the Alexandria database"}, "values": {"mean_charges_e": {"K": 0.81, "Na": 0.87, "In": 0.64, "I": -0.74}, "mean_basin_volumes_Å3": {"K": 22.0, "Na": 10.6, "In": 32.9, "I": 54.1}}, "ground_state": {"method": "r²SCAN+rVV10", "program": "our DFT code", "energy_above_hull_meV_per_atom": 49, "magnetic_order": "none"}, "run_times": {"this_property": ["Our DFT code, r²SCAN+rVV10 single point with Bader charges (12 atoms, 96 k-points): 19 s on 16 vCPUs (Intel Xeon)."]}}